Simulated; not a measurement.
{"formula": "SiGeON2", "space_group": "Cmc2_1", "property": "random alloy", "of": {"alloy": "(Si1-xGex)2ON2", "x": 0.5}, "method": {"name": "r²SCAN on a special quasirandom cell of 120 atoms, at 0 K and without the entropy of mixing; the gap is HSE06's without spin–orbit coupling, self-consistent on one k-point, plus what a dense mesh adds in the end members, and with degenerate band edges averaged", "program": "The DFT code, and icet 4.0 for the arrangement", "known_error": "In our tests on crystals other than halides to which it gave 4 to 6 eV, HSE06 missed 14 measured band gaps by 0.4 eV on average, nearly always too narrow, and 28 edges of absorption by as much, either way; in 15 alloys, mostly of tetrahedral semiconductors, its bowing was 0.2 eV off on average."}, "notes": ["The distances are means over each shared site's 4 nearest atoms."], "structure": {"cell": {"a": 9.106, "b": 5.628, "c": 4.986}, "sites": [[{"Si": 0.5, "Ge": 0.5}, "8b", 0.1757, 0.1529, 0], ["O", "4a", 0, 0.2274, 0.0673], ["N", "8b", 0.2129, 0.1262, 0.6529]], "relaxed_in": "r²SCAN", "starting_structure": "one between the relaxed Si2ON2 and Ge2ON2, both begun in the structure of Si2ON2, which is a measured one from the Crystallography Open Database"}, "values": {"band_gap_eV": 5.36, "band_gap_with_spin_orbit_eV": 5.36, "gap_type": "direct", "valence_top_at": "Γ", "conduction_bottom_at": "Γ", "bowing_at_this_x_eV": 0.89, "end_members_gaps_in_this_structure_eV": {"Si2ON2": 6.61, "Ge2ON2": 4.43}, "mixing_energy_meV_per_atom": 8.7, "interaction_parameter_eV_per_shared_site": 0.087, "formation_energy_eV_per_atom": -1.234, "density_g_per_cm3": 3.76, "volume_Å3_per_atom": 12.78, "volume_above_vegards_law_percent": -0.3, "mean_nearest_neighbour_distances_Å": {"Si–O": 1.63, "Si–N": 1.73, "Ge–O": 1.75, "Ge–N": 1.82}}, "ground_state": {"method": "r²SCAN", "program": "dft", "energy_above_hull_meV_per_atom": 56}, "notes_on_the_results": {"notes": ["The bowing is of the gap at Γ, which is 6.61 eV in Si2ON2 and 4.56 in Ge2ON2.", "Among measured and predicted phases the hull is of Ge3N4 (P6_3/m), Si2ON2 (Cmc2_1) and SiO2 (P3_221), and lies 47 meV per atom below the end members in this structure, from which the mixing energy is taken.", "The structure is the supercell's average, in Si2ON2's symmetry, and the atoms lie up to 0.28 Å from its sites. A learned potential took the relaxation's first steps, and DFT finished it.", "The formation energy is relative to diamond Si, diamond Ge, O₂ molecules and N₂ molecules.", "Another structure of this formula, one from the Materials Project in space group P2_1, lies 6 meV per atom below the crystal. That structure has a formation energy of −1.240 eV per atom and 12.8 Å³ per atom, and is listed with 10 atoms in its primitive cell. On its own mesh of k-points, that structure's gap is 4.5 eV in r²SCAN."]}, "run_times": {"this_property": ["r²SCAN single point, 7 runs (10 atoms): from 6 s (300 k-points) to 14 s (256 k-points) on 4 vCPUs, summing to 70 s.", "r²SCAN relaxation, 3 runs (10 atoms, 6 steps): from 10 s (48 k-points) to 13 s (72 k-points) on 4 vCPUs, summing to 34 s.", "r²SCAN relaxation (120 atoms, 2×2×2 k-mesh, 4 steps): 63 s on 16 vCPUs (AMD EPYC).", "r²SCAN single point with band energies, 7 runs (10 atoms): from 4 s (72 k-points, bands at 4 k-points) to 13 s (72 k-points, bands at 84 k-points) on 4 vCPUs (AMD EPYC), summing to 50 s.", "r²SCAN single point with band energies (120 atoms, 1 k-point, bands at 6 k-points): 34 s on 16 vCPUs (AMD EPYC).", "The learned potential PET-MAD, first guess at the structure, which DFT may not use (10 atoms): 11 s on 4 vCPUs (AMD EPYC).", "The learned potential PET-MAD, relaxations of the shaken end members, with the choice of their supercell (120 atoms): 81 s on 4 vCPUs (AMD EPYC).", "HSE06 single point with band energies, 4 runs (10 atoms, bands at 3 k-points): from 13 s (60 k-points) to 24 s (12 k-points) on 16 vCPUs, summing to 73 s.", "icet and the learned potential PET-MAD, search for a special quasirandom structure, and its relaxation to start DFT from (120 atoms): 75 s on 4 vCPUs (AMD EPYC).", "r²SCAN+SOC single point with band energies, 2 runs (10 atoms, 12 k-points, bands at 3 k-points): 8 to 14 s each on 4 vCPUs (AMD EPYC).", "HSE06 single point with unfolded bands (120 atoms, 1 k-point, bands at 3 k-points): 20 min on 16 vCPUs (AMD EPYC).", "Together these used 6.6 vCPU-hours.", "Its runs, timed or not, include those on its pure end members."]}}